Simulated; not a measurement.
{"film": "amorphous In–Ga–Mg oxide (In:Ga:Mg = 1:1:1)", "defect": "a proton", "series": "Protons in whole cells of amorphous oxides, from film to film", "method": "Plane-wave PAW DFT in our DFT code, at the one k-point (¼, ¼, ¼) and at the film's own fixed lattice. r²SCAN found the structures, with the middle of a smooth cutoff at 330 eV in the searches and then at 540 eV. HSE06, DD-PBE0 and HISS are single points at those structures, at 510 eV. DD-PBE0 has 1/ε∞ = 0.3 of exact exchange, by the film's calculated ε∞, and HISS is a double range-separated hybrid. An even number of electrons was relaxed without spin, and then tested for a lower magnetic state in r²SCAN, but not in the hybrids. \"HSE06, relaxed\" has each structure converged again in HSE06. The search alone was at the k-point (½, ½, ½). A site is named by the metals about its O in the perfect film. The proton was relaxed from three starts on every O, and from more on the lower ones, with no anneal of the film. The hydride was relaxed in holes throughout the cell, and again about the lowest. A minimum or a hop wasn't kept if its atoms that move over 0.5 Å are 20 or more, and form a chain across the cell, and so join their own images. A glass can relax for good when it's disturbed. So at low or limiting minima the defect was undone and the film relaxed, and any gain of over 0.05 eV was added back there, and at each minimum that is nearer to that film than to the first. That test can miss a gain, so a low site may still owe some of its depth to one. It can also find a gain that a form hadn't taken, which puts that form too high. At −1, H was also searched throughout the cell as a hydroxyl beside two electrons that metals trap, mostly by drawing two metals together as the O between them made way, or by making room for a lone pair on any Sn, Sb or Ge. That search was at (¼, ¼, ¼), and passed over any form whose undoing left the glass itself lower. Each such form has its own correction for images. It had no hops, so how fast it arises is unknown. Hops between those minima were then tried in rounds, the likeliest to carry the flow first, by nudged elastic bands or from guessed saddles, and each saddle was converged and relaxed down both sides. It gets the lesser of their gains, and lies no lower than either. A converged elastic band also joins its own ends, at its top, and a low one that failed to was run longer, with twice the images. A band can step over a narrow saddle or a gain, or pass through a minimum or a hop that spans the cell, and so may join its ends too low. The search paired only minima whose O lie within 3.5 Å in the perfect film, and tried at most two hops between two O. But the film can shift two O together, so a last stage also allowed pairs whose O lie further apart, and any hop that was guessed to be low. It tried those that were likely to lower the way across, in up to six rounds. The long-range barrier is the top of the lowest way that was found from a site to its own periodic image, over the cell's lowest site, without the zero-point energy. The diffusivity D is that of one defect in equilibrium on the whole periodic network, as the mean of three axes. The search aims at the lowest way in any direction, so D is often that of one channel, which repeats from cell to cell. Rates are from harmonic transition-state theory with quantum modes and no thermal expansion, times Skodje and Truhlar's tunnelling factor for a parabolic barrier. A prefactor is one saddle's rate divided by exp(−barrier/kT), so it includes the zero-point energy, which the barrier leaves out. Every method's rate has r²SCAN's prefactor, in which any other mode within 15 cm⁻¹ of zero counts as 15. The modes are the whole cell's, at the search's settings. A site's share of the time includes its vibrations' free energy, and a rate from the lowest site counts only for that site's share. Only the sites and saddles that matter most were converged at 540 eV, and have their own hybrids and modes. The rest keep the search's energies, moved as those moved on average, though a hybrid can reorder them by a few tenths of an eV. A step's free energy is never taken as lower than that of either end. Where unconverged minima more than halved D in that way, the weightiest were converged too. A missed hop would make D too low, and a missed deeper site too high. A real film also has rarer and deeper sites than one cell, and other defects that trap, so fewer defects should move more slowly there. A formation energy has the Fermi level at the same method's conduction edge, with the atoms at rest, counts O from ½O₂ and H from ½H₂, and has Kumagai and Oba's correction for a charge's images, as the mean over the cell's converged structures at that charge. The level is the Fermi level at which the lowest forms that were found at the two charges tie, wherever they lie in the cell. It's counted from that edge, so one in the gap is negative. D at the edge is for the Fermi level at the conduction edge, if the proton freely becomes the cell's lowest hydride or, where that was searched, its lowest hydroxyl beside two trapped electrons, which are assumed not to move. It counts H's own three modes in each. A hydride can in fact hop, which may raise it by several decades where the (+1/−1) level is in the gap, while a lower form at −1 would lower it. A metal counts as bonded to O and to H within 2.65 and 2.45 Å for In, 2.35 and 2.2 Å for Ga and 2.65 and 2.45 Å for Mg. A bond to O is broken or made if it passes that by 0.15 Å on both sides.", "film's_making": "The film is modelled by 6 cubic and periodic cells of 154 atoms, with no surface and no hydrogen of their own. They're fully oxidised (In at +3, Ga at +3, Mg at +2), so no cation dopes them, and they have no carriers. A learned potential cooled each from a melt, at 30 K/ps from 1,900 to 700 K, at no pressure. Its cations began mixed at random, and cells so small can't show whether they would separate. r²SCAN relaxed the cells to zero pressure, though a cube keeps a shear stress, mostly of 1 to 2 GPa, and aged them: it put a vacancy (neutral, and +2) or a proton at each O, or a hydride beside each metal atom, relaxed, undid that and relaxed again, and kept forms that were over 0.04 eV lower with no O–O or metal–metal bond. A wider search can still find lower ones. A sputtered or ALD film isn't made so, and its structure may differ.", "known_errors": "The following tests are of the same methods in amorphous In–Ga–Zn oxides, and not in this film. In six cells of different compositions, r²SCAN's search went on with more starts at every O and about 70% more hops, but within its limits on which minima it pairs. That moved the barrier by at most 0.04 eV (3%), and D at 300 °C by at most 0.4 of a decade. An anneal by a learned potential, of 32 ps at up to 900 K, then led to a deeper site in two, by 0.12 and 0.18 eV (9 and 15% of the barrier, and about a decade in D), or in all six, by up to 0.5, if changes that span the cell count. In 14 cells the lowest site and the two weightiest saddles were converged again in a cell eight times as large, in r²SCAN at the lower cutoff and with no new search. The heights of 27 saddles moved by 0.12 eV (root mean square; 9% of the mean barrier), and by up to 0.3, while 1 didn't converge. None of those cells was of lowered density. Some of a site's depth in a hybrid may be a gain of the film's that r²SCAN lacks. The remaining tests were of single hops in such films. At the full cutoff and with opposite finite differences, 12 hops' r²SCAN prefactors moved by 0.08 of a decade (root mean square; 20%), but the harmonic approximation itself wasn't tested. At the same structures, 31 r²SCAN barriers differed in VASP by 0.05 eV (root mean square; 6%). Against the RPA at the same structures, 36 barriers of defects with H were on average 12% lower in r²SCAN, and 7 to 8% in HSE06 and DD-PBE0, while HISS's scattered by 12%. For 24 of bare vacancies, the root mean square difference was 5% in HSE06 and DD-PBE0, 10% in r²SCAN and 14% in HISS.", "lab_check": "Nothing that this method gives for defects in this film has been checked against measurements. Against six measured amorphous oxides with Sn or Mg, HSE06's gaps were on average 31% too narrow, and HISS's and DD-PBE0's 12 and 15% off (root mean squares). What follows is of the same method in oxides of In, Ga and Zn alone. For H⁺ in crystalline In₂O₃, HSE06's diffusivity at 450 °C was 6 times the measured one, within our bar of 30 times, but its activation energy was 44% (0.21 eV) too high, which misses our bar of 25%. In amorphous InGaZnO₄, HSE06's diffusivity (a geometric mean of eight cells) was off from four measured ones by a factor of 12 (from the logarithms' root mean square), within the bar of 30, being about 12 times too low at 100 °C and 19 times too high at 400. Its activation energy was 54% (0.44 eV) over the slope through those four, which misses the bar of 25%, and the other methods' were 46 to 68% over. The search was widened after the first comparison, in which HSE06 had a factor of 14 and 61%. The four are from one study, by way of a later paper's figure, of films rich in H whose ratio we took to be 1:1:1, and don't lie on one line: deuterium's slope up to 200 °C is 0.89 eV, and H's from 300 °C is 1.29. In crystalline ZnO, where we set no bar as measured slopes disagree, HSE06's diffusivity at 300 °C was about 85 times two measured ones, which traps may lower. Models of films' anneals and transistors' drift that were built on like calculations have missed their tests against measurements.", "cell": {"name": "cell 6", "atoms": "In22 Ga22 Mg22 O88", "side_Å": 12.42, "film's_density_g/cm³": 5.2, "defects_per_cm³": "5e+20"}, "search": "399 relaxations and 372 tried hops (12 of them in the last stage) gave 313 minima and 290 saddles that were kept. Of those, 7 sites and 11 tops were converged at 540 eV and kept, which in r²SCAN at 300 °C have 99% of the defect's time and 85% of the resistance. The main ones are given.", "lowest_sites": [{"site": "O 83 (InMg2)", "hydrogen": [{"nearest_O_Å": 0.997, "next_O_Å": 1.67, "between_those_O_Å": 2.66, "nearest_O's_metals": "Mg at 2.08 Å (5 O), Mg at 2.09 Å (4 O), In at 2.10 Å (6 O)", "Bader_charge_e": 0.61}], "film's_change": {"furthest_move": "Mg by 0.41 Å", "bonds_broken": "1 Mg–O"}, "over_the_lowest_eV": {"r²SCAN": 0.0, "HSE06": 0.0, "DD-PBE0": 0.0, "HISS": 0.0, "HSE06, relaxed": 0.0}, "share_of_the_defect's_time_in_r²SCAN": {"100 °C": "62%", "400 °C": "30%"}}, {"site": "O 83 (InMg2)", "hydrogen": [{"nearest_O_Å": 0.999, "next_O_Å": 1.69, "between_those_O_Å": 2.64, "nearest_O's_metals": "Mg at 2.05 Å (4 O), Mg at 2.06 Å (5 O), In at 2.16 Å (5 O)", "Bader_charge_e": 0.62}], "film's_change": {"furthest_move": "In by 0.47 Å", "bonds_broken": "1 In–O"}, "over_the_lowest_eV": {"r²SCAN": 0.09, "HSE06": 0.1, "DD-PBE0": 0.1, "HISS": 0.11, "HSE06, relaxed": 0.09}, "share_of_the_defect's_time_in_r²SCAN": {"100 °C": "15%", "400 °C": "24%"}}, {"site": "O 83 (InMg2)", "hydrogen": [{"nearest_O_Å": 0.993, "next_O_Å": 1.75, "between_those_O_Å": 2.67, "nearest_O's_metals": "Mg at 2.05 Å (5 O), Mg at 2.08 Å (4 O), In at 2.16 Å (5 O)", "Bader_charge_e": 0.61}], "film's_change": {"furthest_move": "O by 0.33 Å"}, "over_the_lowest_eV": {"r²SCAN": 0.1, "HSE06": 0.09, "DD-PBE0": 0.1, "HISS": 0.1, "HSE06, relaxed": 0.08}, "share_of_the_defect's_time_in_r²SCAN": {"100 °C": "14%", "400 °C": "27%"}}], "lowest_way_across_in_r²SCAN": {"steps": 14, "sites": "O 115 (Ga3Mg), O 117 (In2GaMg), O 107 (InGaMg2), O 145 (In3Mg), O 120 (InGaMg), O 102 (In2Mg2), O 115 (Ga3Mg)"}, "limiting_steps": [{"step": "the proton moves to another O", "top": "a saddle", "sites": ["InGaMg2", "In2GaMg"], "H_moves_Å": 2.62, "film's_change": {"furthest_move": "O by 0.56 Å", "move_over_0.5_Å": "1 O", "bonds_broken": "1 Mg–O", "bonds_made": "1 In–O"}, "hydrogen": [{"nearest_O_Å": 1.119, "next_O_Å": 1.34, "between_those_O_Å": 2.45, "nearest_O's_metals": "In at 2.09 Å (5 O), In at 2.23 Å (6 O), Mg at 2.36 Å (6 O)", "Bader_charge_e": 0.58}], "atoms_within_3.5_Å_of_the_moving_H_xyz": "H 0.00 0.00 0.00; O 0.48 0.05 1.01; O -0.51 -0.14 -1.23; Mg 1.15 -1.38 -0.74; In -0.88 1.62 1.21; Ga 0.46 1.31 -2.11; O 0.13 2.52 -0.57; O 2.14 0.54 -1.37; O 2.17 -2.02 0.91; Mg -2.04 0.51 -2.34; In 2.37 -0.15 2.17; O -0.25 -3.37 -0.44; Ga 2.98 1.80 -0.16", "imaginary_wavenumber_cm⁻¹": 332, "over_the_lowest_site_eV": {"r²SCAN": 1.4, "HSE06": 1.38, "DD-PBE0": 1.39, "HISS": 1.39, "HSE06, relaxed": 1.36}, "prefactor_from_r²SCAN's_lowest_site_THz": {"100 °C": 580.0, "200 °C": 360.0, "300 °C": 260.0, "400 °C": 210.0}, "share_of_the_network's_resistance_in_r²SCAN": {"100 °C": "38%", "400 °C": "18%"}}, {"step": "the proton turns on its O", "top": "a saddle", "sites": ["InGaMg"], "H_moves_Å": 1.75, "film's_change": {"furthest_move": "O by 0.86 Å", "move_over_0.5_Å": "2 O and 1 In", "bonds_broken": "2 In–O and 1 Mg–O", "bonds_made": "2 In–O"}, "hydrogen": [{"nearest_O_Å": 0.974, "next_O_Å": 2.4, "between_those_O_Å": 3.02, "nearest_O's_metals": "Ga at 1.91 Å (4 O), In at 2.10 Å (5 O)", "Bader_charge_e": 0.58}], "atoms_within_3.5_Å_of_the_moving_H_xyz": "H 0.00 0.00 0.00; O 0.60 -0.36 -0.68; Mg -0.15 -0.65 2.08; In -0.21 0.78 -2.24; O 0.84 1.10 1.96; O -1.93 -0.48 1.36; Ga 0.86 -2.25 -0.57; O -2.02 1.01 -1.25; O 0.61 -2.40 1.26; O 2.44 2.40 -0.37; In -3.38 -0.86 0.01", "imaginary_wavenumber_cm⁻¹": 429, "over_the_lowest_site_eV": {"r²SCAN": 1.31, "HSE06": 1.3, "DD-PBE0": 1.3, "HISS": 1.32, "HSE06, relaxed": 1.29}, "prefactor_from_r²SCAN's_lowest_site_THz": {"100 °C": 90.0, "200 °C": 94.0, "300 °C": 98.0, "400 °C": 100.0}, "share_of_the_network's_resistance_in_r²SCAN": {"100 °C": "20%", "400 °C": "11%"}}, {"step": "the proton turns on its O", "top": "a saddle", "sites": ["Ga3Mg"], "H_moves_Å": 1.63, "film's_change": {"furthest_move": "Ga by 0.78 Å", "move_over_0.5_Å": "1 Ga and 3 O", "bonds_broken": "2 Ga–O and 1 Mg–O", "bonds_made": "1 In–O"}, "hydrogen": [{"nearest_O_Å": 0.971, "next_O_Å": 2.34, "between_those_O_Å": 2.76, "nearest_O's_metals": "Ga at 1.99 Å (5 O), Ga at 2.10 Å (6 O), Mg at 2.23 Å (5 O)", "Bader_charge_e": 0.58}], "atoms_within_3.5_Å_of_the_moving_H_xyz": "H 0.00 0.00 0.00; O -0.53 0.22 -0.78; Mg -1.81 -1.36 0.14; Ga 0.37 2.04 1.09; O -1.10 1.04 1.79; O 1.81 -1.61 0.08; Ga 0.66 1.24 -2.01; O 1.52 0.75 1.78; O -0.54 -1.81 1.76; O 1.00 2.54 -0.62; Ga 2.74 -0.09 0.68; Ga -2.18 1.41 -1.30; O 1.06 -0.48 -2.75; O -1.25 -2.43 -1.53; In -0.05 -0.05 3.17; Ga 0.85 -2.88 1.11; O -3.25 0.25 -0.10; O 3.06 0.77 -0.88", "imaginary_wavenumber_cm⁻¹": 193, "over_the_lowest_site_eV": {"r²SCAN": 1.34, "HSE06": 1.32, "DD-PBE0": 1.32, "HISS": 1.3, "HSE06, relaxed": 1.31}, "prefactor_from_r²SCAN's_lowest_site_THz": {"100 °C": 45.0, "200 °C": 46.0, "300 °C": 48.0, "400 °C": 49.0}, "share_of_the_network's_resistance_in_r²SCAN": {"100 °C": "17%", "400 °C": "14%"}, "sets_the_barrier_in": ["r²SCAN", "HSE06", "HISS", "HSE06, relaxed"]}, {"step": "the proton moves to another O", "top": "a saddle", "sites": ["In3Mg", "In4"], "H_moves_Å": 1.59, "film's_change": {"furthest_move": "O by 0.59 Å", "move_over_0.5_Å": "1 O and 1 In", "bonds_broken": "2 In–O", "bonds_made": "1 In–O and 1 Ga–O"}, "hydrogen": [{"nearest_O_Å": 1.147, "next_O_Å": 1.35, "between_those_O_Å": 2.44, "nearest_O's_metals": "Mg at 2.02 Å (5 O), In at 2.16 Å (6 O), In at 2.24 Å (6 O)", "Bader_charge_e": 0.6}], "atoms_within_3.5_Å_of_the_moving_H_xyz": "H 0.00 0.00 0.00; O -0.93 0.22 0.63; O 0.72 -0.08 -1.14; In -1.57 -0.14 -1.49; Mg 0.00 1.93 1.15; O 1.08 -1.74 1.05; In 0.93 -2.27 -1.02; O 1.90 1.28 1.42; O 0.35 2.75 -0.53; Ga 2.08 -0.48 1.85; O -1.10 -2.16 -1.50; In 1.99 1.61 -1.38; In -0.47 -2.33 2.22; In -2.47 0.54 2.12; O -2.22 1.90 -1.68", "over_the_lowest_site_eV": {"r²SCAN": 1.43, "HSE06": 1.34, "DD-PBE0": 1.32, "HISS": 1.29, "HSE06, relaxed": 1.31}, "share_of_the_network's_resistance_in_r²SCAN": {"100 °C": "12%", "400 °C": "11%"}, "sets_the_barrier_in": ["DD-PBE0"]}], "long-range_barrier_eV": {"r²SCAN": 1.34, "HSE06": 1.32, "DD-PBE0": 1.32, "HISS": 1.3, "HSE06, relaxed": 1.31}, "its_range_across_methods": {"eV": 0.04, "percent_of_their_mean": 3}, "that_barrier_plus_the_lowest_site's_formation_energy_eV": {"r²SCAN": 0.5, "HSE06": 0.67, "DD-PBE0": 1.15, "HISS": 0.98, "HSE06, relaxed": 0.7}, "level_(+1/−1)_between_the_lowest_forms,_with_H⁻_alone_at_−1,_from_the_conduction_edge_eV": {"r²SCAN": 0.66, "HSE06": 0.47, "DD-PBE0": -0.04, "HISS": 0.07, "HSE06, relaxed": 0.43}, "that_level_with_the_lower_of_H⁻_and_a_hydroxyl_beside_two_trapped_electrons_eV": {"r²SCAN": 0.25, "HSE06": -0.04, "DD-PBE0": -0.55, "HISS": -0.43, "HSE06, relaxed": -0.1}, "methods_agree_on_that_one's_sign": false, "diffusivity": {"100 °C": {"log10_of_D_in_cm²/s": {"r²SCAN": -18.2, "HSE06": -17.8, "DD-PBE0": -17.8, "HISS": -17.6, "HSE06, relaxed": -17.7}, "range_in_decades": 0.6, "log10_of_D_at_the_edge": {"r²SCAN": -18.2, "HSE06": -19.0, "DD-PBE0": -32.7, "HISS": -29.4, "HSE06, relaxed": -20.4}, "proton's_over_deuteron's_in_r²SCAN": 1.9}, "200 °C": {"log10_of_D_in_cm²/s": {"r²SCAN": -14.6, "HSE06": -14.3, "DD-PBE0": -14.2, "HISS": -14.0, "HSE06, relaxed": -14.2}, "range_in_decades": 0.6, "log10_of_D_at_the_edge": {"r²SCAN": -14.6, "HSE06": -15.1, "DD-PBE0": -25.9, "HISS": -23.2, "HSE06, relaxed": -16.2}, "proton's_over_deuteron's_in_r²SCAN": 1.7}, "300 °C": {"log10_of_D_in_cm²/s": {"r²SCAN": -12.3, "HSE06": -12.0, "DD-PBE0": -12.0, "HISS": -11.8, "HSE06, relaxed": -11.9}, "range_in_decades": 0.5, "log10_of_D_at_the_edge": {"r²SCAN": -12.3}, "proton's_over_deuteron's_in_r²SCAN": 1.5}, "400 °C": {"log10_of_D_in_cm²/s": {"r²SCAN": -10.6, "HSE06": -10.4, "DD-PBE0": -10.4, "HISS": -10.2, "HSE06, relaxed": -10.4}, "range_in_decades": 0.5, "log10_of_D_at_the_edge": {"r²SCAN": -10.6, "HSE06": -10.9, "DD-PBE0": -18.4, "HISS": -16.5, "HSE06, relaxed": -11.6}, "proton's_over_deuteron's_in_r²SCAN": 1.4}}, "Arrhenius_fit_of_D": {"activation_energy_eV": {"r²SCAN": 1.26, "HSE06": 1.23, "DD-PBE0": 1.23, "HISS": 1.24, "HSE06, relaxed": 1.22}, "log10_of_D0_in_cm²/s": {"r²SCAN": -1.2, "HSE06": -1.2, "DD-PBE0": -1.1, "HISS": -0.9, "HSE06, relaxed": -1.2}}, "notes": ["The defect was undone at 65 minima of charge +1, and the film gained under 0.05 eV at each.", "At 2 of these sites and saddles the modes failed, or didn't suit a minimum or a saddle, so the others' stand in."], "run_times": ["rough r²SCAN relaxations of a search, in our DFT code, 71 runs (154 atoms): 27 to 384 s each on 4 vCPUs (AMD EPYC, Intel Xeon).", "rough r²SCAN searches for saddles, from guesses or nudged elastic bands, with their descents, in our DFT code, 371 runs (155 atoms): 56 to 4,088 s each on 4 vCPUs (AMD EPYC, Intel Xeon).", "r²SCAN relaxation and single point, in our DFT code, 7 runs (155 atoms): 177 to 372 s each on 8 vCPUs (AMD EPYC, Intel Xeon).", "single points in HSE06, DD-PBE0, HISS, with the search for lower states, in our DFT code, 18 runs (155 atoms): 37 to 83 s each on one H100.", "HSE06 relaxation and single point, in our DFT code, 7 runs (155 atoms): 22 to 32 s each on one H100.", "the whole cell's rough r²SCAN force constants, by finite differences, in our DFT code, 17 runs (155 atoms): 122 to 228 s each on one H100.", "r²SCAN saddle search and single point, in our DFT code, 11 runs (155 atoms): 153 to 521 s each on 8 vCPUs (AMD EPYC, Intel Xeon).", "HSE06 saddle search and single point, in our DFT code, 11 runs (155 atoms): 27 to 47 s each on one H100.", "the whole cell's rough r²SCAN force constants, by finite differences, in our DFT code (155 atoms): 2,073 s on 16 vCPUs (Intel Xeon).", "the molecule H₂ in each method, in our DFT code (2 atoms): 104 s on 8 vCPUs (AMD EPYC)."]}